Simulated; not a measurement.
{"formula": "ScTi2", "space_group": "Cmcm", "property": "altermagnetism and spin splitting", "method": {"name": "r²SCAN", "program": "dft", "known_error": "Its classing of a given order agreed with a second analysis for all 137 antiferromagnets in our tests, so it is as sure as the calculated order and structure."}, "notes": ["The remaining notes are on the crystal's structure and ground state.", "r²SCAN can give a metal moments that are too large, or that the real one lacks, and can choose the wrong order."], "caution": "The crystal's structure or ground state is in some doubt; see the notes after the results.", "structure": {"cell": {"a": 3.053, "b": 15.958, "c": 4.869}, "sites": [["Sc", "4c", 0, 0.0589, 0.25], ["Ti", "4c", 0, 0.3776, 0.25], ["Ti", "4c", 0, 0.7276, 0.25]], "relaxed_in": "r²SCAN", "starting_structure": "a calculated one from the Open Quantum Materials Database"}, "values": {"is_altermagnet": false, "largest_spin_moment_within_a_sphere_μB": 0.95}, "ground_state": {"method": "r²SCAN", "program": "dft", "energy_above_hull_meV_per_atom": 60, "magnetic_order": "antiferromagnetic"}, "notes_on_the_results": {"notes": ["In the calculated order, spins are opposed in all of the Ti1–Ti1 pairs at 3.05 Å. An element's sites are numbered as they come in the structure. The real crystal's pattern can be another.", "It isn't an altermagnet, since a translation takes one spin's atoms to the other's, which makes the two spins' bands the same at every k-point. None of the orders that were searched is one.", "The remaining notes are on the crystal's structure and ground state.", "In its magnetic order, a distortion strains the crystal by up to 0.3% and shifts atoms by up to 0.04 Å, which is averaged out in the structure that is given."]}}